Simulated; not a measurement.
{"formula": "MgHgS2", "space_group": "P-4m2", "property": "refractive index and optical absorption", "method": {"name": "r²SCAN by independent particles, moved to HSE06's gap, without excitons, local fields, phonons or spin–orbit coupling", "program": "dft", "known_error": "In our tests on 54 crystals with direct gaps over 1.2 eV, it missed the refractive index measured below the gap by 3% on average, while Abbe numbers were about a quarter too high, and absorption near the edge was often only half the measured."}, "notes": ["If p, d or f levels of Hg form a band edge, spin–orbit coupling mixes them, which can shrink the spread between polarisations.", "The onsets share the error of HSE06's gap. In our tests on 150 semiconductors to which it gave 1 to 4 eV, HSE06 missed the measured gap by 0.3 eV on average, and was up to about 1 eV too narrow in ionic ones.", "The remaining notes are on the crystal's structure and ground state.", "The gap in r²SCAN is typically 20 to 30% too narrow, by our tests."], "caution": "Some of these results are doubtful; see the notes after them.", "values": {"refractive_index_at_long_wavelengths": 2.33, "electronic_permittivity": 5.45, "refractive_index_at_589_nm": 2.63, "refractive_index_at_589_nm_by_polarisation": {"across c": 2.68, "along c": 2.53}, "birefringence_at_long_wavelengths": 0.009, "birefringence_at_589_nm": 0.145, "abbe_number": null, "onset_of_direct_absorption_at_1_per_μm_eV": 2.11, "onset_above_band_gap_eV": 0.03, "onset_of_direct_absorption_at_10_per_μm_eV": 3.24, "direct_absorption_at_589_nm_per_μm": 0.85, "efficiency_of_an_ideal_solar_cell_0.5_μm_thick_by_direct_absorption_percent": 19.7}, "structure": {"cell": {"a": 4.121, "c": 5.711}, "sites": [["Mg", "1a", 0, 0, 0], ["Hg", "1c", 0.5, 0.5, 0.5], ["S", "2g", 0, 0.5, 0.233]], "relaxed_in": "r²SCAN", "starting_structure": "a calculated one, made by putting other elements into a structure from the Materials Project or the Crystallography Open Database and relaxing it with the learned potential PET-OMat"}, "ground_state": {"method": "r²SCAN", "program": "dft", "energy_above_hull_meV_per_atom": 37, "magnetic_order": "none"}, "notes_on_the_results": {"notes": ["Every transition is moved up by 0.56 eV, which makes the least direct gap 2.08 eV, as in HSE06. That is also its band gap.", "The transition across r²SCAN's least direct gap, at Γ, is allowed: its Kane energy 2|p|²/m is 4.98 eV, as a mean over polarisations (7.5 across c and 0.00 along c). That is summed over the 2 transitions within about 0.03 eV of the lowest.", "Some polarisation reaches 1 per μm at 2.10 eV, and at 2.36 eV all of them do, a spread of 0.26 eV. By axis, it is first reached at 2.10 eV across c and 2.36 eV along c.", "Up to 9 eV, the mean ε₂, smoothed, has peaks of 6.4 at 4.0 eV, 4.7 at 5.5 eV, 7.8 at 7.2 eV and 7.6 at 8.7 eV.", "Light of 589 nm lies above the direct gap, so the index there is the real part of a complex one, which we haven't tested and which can change fast with the wavelength. The mean index rises by 0.1385 from 656 to 486 nm, for an Abbe number of 11.8, which doesn't count, since the crystal absorbs at or near those wavelengths.", "Sunlight (AM1.5G) offers 12.8 mA/cm² above the band gap of 2.08 eV, of which a film 500 nm thick on a mirror, with no reflection at its front, absorbs 12.0. With only the radiative loss of a perfect absorber with that gap, a film's efficiency would be 19.7%."]}, "run_times": {"this_property": ["HSE06 single point with band energies (4 atoms, 108 k-points, bands at 2 k-points): 10 s on 16 vCPUs (AMD EPYC).", "r²SCAN single point with independent-particle optics, 2 runs (4 atoms, 245 k-points): 5 s (1 k-point for the optics, 8 empty bands) and 23 s (19 empty bands) on 4 vCPUs (AMD EPYC).", "Together these used 4.5 vCPU-minutes."]}}